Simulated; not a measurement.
{"formula": "Bi2MgO4", "space_group": "C2/m", "property": "Seebeck coefficient against doping and temperature", "of": {"carriers": "holes"}, "method": {"name": "Boltzmann equation at a constant relaxation time, on r²SCAN's bands with spin–orbit coupling", "program": "The DFT code and BoltzTraP2 26.3.1", "known_error": "In our only tests with gaps over 1 eV in r²SCAN, on three oxides and TiCoSb, whose gaps reach 2.2 eV, it fell short of all 14 measured coefficients, typically by a third."}, "notes": ["BoltzTraP2 interpolated the bands from 342 k-points that symmetry leaves distinct, and misses further points near the edges by about 1 meV.", "Each mass is that of one parabolic band with as many holes and the same conductivity or Seebeck coefficient.", "The values without an axis are for grains of all orientations side by side. In so low a symmetry the axes are the conductivity's principal ones, which are found anew at each doping and temperature.", "While one sign of carrier conducts, the coefficient depends on how the relaxation time changes with energy, and not on its length. The second set of values has scattering in proportion to the density of states, which in doped crystals missed measurements by more, nearly always falling short, and sometimes had the wrong sign.", "Doping only moves the Fermi level in the static crystal's bands, which is crude at 10²¹ per cm³. Phonon drag and polarons are left out, and whether the crystal can be so doped or so heated isn't calculated."], "caution": "Some of these results are doubtful; see the notes after them.", "values": {"net_doping_per_cm3": [1e+18, 1e+19, 1e+20, 1e+21], "seebeck_coefficient_microvolt_per_K": {"300 K": [634, 436, 243, 89], "600 K": [740, 542, 346, 171], "900 K": [807, 609, 412, 225]}, "seebeck_coefficient_with_scattering_by_density_of_states_microvolt_per_K": {"300 K": [574, 376, 186, 30], "600 K": [666, 468, 272, 95], "900 K": [731, 533, 336, 153]}, "seebeck_coefficient_by_axis_microvolt_per_K": {"best conducting": {"300 K": [634, 436, 243, 83], "600 K": [728, 530, 333, 153], "900 K": [790, 592, 395, 209]}, "second": {"300 K": [614, 416, 222, 119], "600 K": [782, 584, 388, 208], "900 K": [842, 643, 446, 254]}, "third": {"300 K": [661, 464, 271, 70], "600 K": [732, 534, 339, 177], "900 K": [809, 611, 414, 228]}}, "conductivity_over_relaxation_time_1e18_per_ohm_m_s": {"300 K": [0.016, 0.16, 1.5, 12], "600 K": [0.012, 0.12, 1.2, 10], "900 K": [0.0096, 0.095, 0.95, 8.7]}, "conductivity_over_relaxation_time_by_axis_1e18_per_ohm_m_s": {"best conducting": {"300 K": [0.029, 0.29, 2.9, 23], "600 K": [0.021, 0.21, 2.1, 17], "900 K": [0.016, 0.16, 1.6, 14]}, "second": {"300 K": [0.01, 0.1, 0.99, 7.9], "600 K": [0.0077, 0.077, 0.77, 7.7], "900 K": [0.0075, 0.075, 0.74, 7.4]}, "third": {"300 K": [0.0077, 0.077, 0.77, 5.8], "600 K": [0.0068, 0.068, 0.66, 5.3], "900 K": [0.0054, 0.054, 0.53, 4.8]}}, "fermi_level_below_the_valence_band_top_eV": {"300 K": [-0.13, -0.07, 0.0, 0.1], "600 K": [-0.32, -0.2, -0.08, 0.06], "900 K": [-0.54, -0.36, -0.18, 0.01]}, "conductivity_mass_in_electron_masses": {"300 K": [1.8, 1.8, 1.8, 2.3], "600 K": [2.4, 2.4, 2.4, 2.8], "900 K": [2.9, 3.0, 3.0, 3.2]}, "seebeck_mass_in_electron_masses": {"300 K": [3.0, 3.0, 3.0, 3.1], "600 K": [3.4, 3.4, 3.4, 3.7], "900 K": [3.8, 3.8, 3.8, 4.0]}, "highest_power_factor_over_relaxation_time_1e10_W_per_m_K2_s": {"300 K": 11, "600 K": 30, "900 K": 44}, "doping_at_that_power_factor_per_cm3": {"300 K": 3e+20, "600 K": 1e+21, "900 K": 1e+21}, "seebeck_coefficient_at_that_power_factor_microvolt_per_K": {"300 K": 151, "600 K": 171, "900 K": 225}, "gap_of_these_bands_eV": 2.49}, "structure": {"cell": {"a": 10.306, "b": 3.365, "c": 6.701, "beta": 115.17}, "sites": [["Bi", "4i", 0.2051, 0, 0.2265], ["Mg", "2c", 0, 0, 0.5], ["O", "4i", 0.1679, 0, 0.8056], ["O", "4i", 0.3779, 0, 0.5502]], "relaxed_in": "r²SCAN", "starting_structure": "a calculated one from the Materials Project"}, "ground_state": {"method": "r²SCAN", "program": "dft", "energy_above_hull_meV_per_atom": 49, "magnetic_order": "none"}, "notes_on_the_results": {"notes": ["The bands have a gap of 2.49 eV, against a gap of 2.57 eV without spin–orbit coupling.", "Within 0.3 eV of their top, the valence bands have maxima at a point near k = (0.62, 0, −0.4) (2 valleys) and at the zone-boundary point k = (1, 0, −0.5) (one valley, 0.15 eV lower). Here k is in the reciprocal axes of the conventional cell. Valleys with a barrier of under 15 meV between them count as one.", "The highest power factor is sought among the dopings of 10¹⁷ to 10²¹ per cm³ that give the coefficient the carriers' own sign, and leave the Fermi level within 0.5 eV of the gap. At 600 and 900 K it is still rising at one of those limits.", "The remaining notes are on the crystal's structure and ground state.", "The crystal's relaxation began in space group C2/m with 14 atoms in the primitive cell, and ended within 0.03 Å of a smaller cell in that group.", "Another structure of this formula, one built by analogy with a form of MgSb₂O₄, in space group P4_2/mbc, lies 39 meV per atom below the crystal.", "Without spin–orbit coupling, a wide gap in r²SCAN of an oxide of Bi is typically within about 10% of the measured edge of absorption."]}, "run_times": {"this_property": ["r²SCAN+SOC single point with band energies, 3 runs (7 atoms, 108 k-points): from 8 s (bands at 53 k-points) to 14 s (bands at 201 k-points) on 16 vCPUs (AMD EPYC), summing to 34 s.", "BoltzTraP2, band interpolation and Boltzmann transport (7 atoms, 6 bands, 342 irreducible k-points): 9 s on 4 vCPUs (Intel Xeon).", "BoltzTraP2, band interpolation and search for valleys (7 atoms, 6 bands, 342 irreducible k-points): 6 s on 4 vCPUs (Intel Xeon).", "Together these used 10 vCPU-minutes."]}}